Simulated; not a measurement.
{"formula": "IrIn6", "space_group": "P4/mmm", "property": "plasma frequency and Fermi velocity", "method": {"name": "r²SCAN", "program": "The DFT code and BoltzTraP2 26.3.1", "known_error": "In our tests on 28 metals, its plasma frequencies missed the measured ones by 13% in the median and were mostly too high, most of all in the magnets Fe and FeSn, at 1.7 and 2.6 times the measured."}, "notes": ["BoltzTraP2 interpolated the bands from 292 irreducible k-points. The sums over the Fermi surface are at 300 K, without spin–orbit coupling. The plasma frequency is Drude's, unscreened. All electrons are taken to have one mean free path λ, which isn't calculated. Correlations that make electrons heavier are left out."], "structure": {"cell": {"a": 4.58, "c": 8.04}, "sites": [["Ir", "1a", 0, 0, 0], ["In", "1b", 0, 0, 0.5], ["In", "1d", 0.5, 0.5, 0.5], ["In", "4i", 0, 0.5, 0.1926]], "relaxed_in": "r²SCAN", "starting_structure": "a calculated one from the Alexandria database"}, "values": {"plasma_frequency_eV": 6.06, "rms_fermi_velocity_1e5_m_per_s": 8.85, "resistivity_times_mean_free_path_1e-16_ohm_m2": 13.4, "lowest_plasma_frequency_eV": 5.23, "highest_plasma_frequency_eV": 6.43, "resistivity_times_mean_free_path_along_best_axis_1e-16_ohm_m2": 12.9, "resistivity_times_mean_free_path_along_worst_axis_1e-16_ohm_m2": 14.5}, "ground_state": {"method": "r²SCAN", "program": "dft", "energy_above_hull_meV_per_atom": 84, "magnetic_order": "none"}, "notes_on_the_results": {"notes": ["The plasma frequency is 6.43 eV in the ab plane and 5.23 along c, with a root mean square of 6.06. On their own k-mesh, these sums have 0.43 states per eV and atom at the Fermi level.", "The resistivity times λ is 12.9 × 10⁻¹⁶ Ω m² in the ab plane and 14.5 along c, with a harmonic mean of 13.4."]}, "run_times": {"this_property": ["r²SCAN single point with band energies, 2 runs (7 atoms, 294 k-points): 11 s (bands at 50 k-points) and 14 s (bands at 126 k-points) on 4 vCPUs (AMD EPYC).", "r²SCAN single point with band energies, 3 runs (7 atoms, 294 k-points): from 9 s (bands at 292 k-points) to 11 s (bands at 320 k-points) on 16 vCPUs (AMD EPYC), summing to 30 s.", "BoltzTraP2, band interpolation and Boltzmann transport, 3 runs (7 atoms, 6 bands): from 11 s (50 irreducible k-points) to 12 s (126 irreducible k-points) on 4 vCPUs (AMD EPYC), summing to 34 s.", "Together these used 12 vCPU-minutes."]}}